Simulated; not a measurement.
{"reaction": "ZnCpCl → ZnCl + Cp", "what": "Loss of Cp from chloro(cyclopentadienyl)zinc as a radical, in the gas", "ligands": {"Cp": "cyclopentadienyl"}, "about": "Each species is calculated as one uncharged molecule in vacuum, in its lowest form found, whatever its form in a real solid, liquid or vapour. Molecules are chosen to fill series, and some have never been made.", "series": ["Loss of X from ZnClX as a radical, in the gas", "Loss of Cp from ZnCpZ as a radical, in the gas"], "method": {"program": "The DFT code, in Gaussian basis sets, with all electrons and scalar relativity (X2C).", "structures": "Shapes, conformers and spins were searched with the learned potential OrbMol-v2. The lowest few of each spin were then relaxed in PBE0-D3(BJ), which also gave the harmonic vibrations. That used x2c-TZVPPall on C and H, and the energies' basis on other atoms.", "energies": "Single points on those structures, each with a search for lower electronic states, in x2c-TZVPPall (quadruple zeta from K on) with added diffuse functions, and with no counterpoise correction. Open shells are unrestricted, and so is a singlet where that lowers it. Each species has the spin that is lowest in ωB97M-V, which is the main method. ωB97M(2) is a double hybrid.", "CCSD(T)": "On restricted Hartree–Fock orbitals, in x2c-TZVPPall, plus MP2's change on going to x2c-QZVPPall with added diffuse functions. Hf to Hg instead have cc-pwCVTZ-PP and cc-pwCVQZ-PP, with core potentials. The valence is correlated, with any shells just under it, and the rest is frozen. It isn't extrapolated to a complete basis.", "thermal_terms": "An ideal gas at 1 bar, of rigid rotors with PBE0-D3(BJ)'s unscaled harmonic vibrations. The entropy of modes under about 100 cm⁻¹ is damped by Grimme's formula. Only one conformer counts, so entropies and free energies of floppy molecules are rough. All the methods share these terms, and the spin–orbit shift.", "charges_and_bond_orders": "Intrinsic charges and spin populations come from the DFT code's own form of intrinsic atomic orbitals, and bond orders are Wiberg–Mayer indices in similar orbitals.", "spin_orbit_coupling": "Only degenerate radicals' first-order lowering is counted, from their PBE0 orbitals, or for a free atom from the DFT code's built-in PBE atom."}, "check_against_measurements": "This reaction counts as unchecked, as the check had too few cases like it. On 36 measured main-group bond enthalpies (nearly all to H, halogens or alkyls, and none of them to Ga or In), ωB97M-V is off by a mean of 10 kJ/mol (3.1%), and passes the marks that were set beforehand.", "check_of_the_search": "Of 139 random reactions that were searched again, with 2.5 times the effort and other random starts, 0 of 263 species and 2 of 32 saddles came out over 4 kJ/mol lower. The largest fall in a barrier was 41 kJ/mol (13%). The reaction enthalpies moved by a mean of 0.1 kJ/mol (0.04%). That leaves out 1 whose repeat hadn't ended.", "doubts": ["Some of these results are doubtful; see the notes after them."], "products_less_reactants": {"enthalpy_at_298_K_kJ_per_mol": {"ωB97M-V": 285.0, "PBE0-D3(BJ)": 273.1, "r²SCAN-D4": 266.8, "ωB97M(2)": 298.3, "CCSD(T)": 320.2}, "agreement": "The 5 values agree on its sign. They span 53 kJ/mol, or 19% of ωB97M-V's.", "its_parts_kJ_per_mol": {"ωB97M-V electronic energy": 296.1, "spin–orbit shift": 0.0, "PBE0-D3(BJ) zero-point energy": -14.3, "heating to 298 K": 3.2}, "PBE0-D3(BJ)_entropy_at_298_K_J_per_mol_K": 184, "ωB97M-V_Gibbs_energy_at_1_bar_kJ_per_mol": {"298 K": 230, "500 K": 192, "700 K": 154}, "D3(BJ)_dispersion's_part_of_PBE0's_value_kJ_per_mol": 8.3}, "the_broken_bond_in_PBE0-D3(BJ)": {"ligand": "Cp", "binds": "by 5 of its 5 possible donor atoms", "distances_Å": {"Zn–C": [2.22, 2.221, 2.221, 2.221, 2.221]}, "sum_of_those_bonds'_orders": 0.45, "ligand's_intrinsic_charge_e": -0.85, "ligand's_Bader_charge_e": -0.48, "electronic_energy_to_part_the_unrelaxed_fragments_kJ_per_mol": 304, "their_relaxation_afterwards_kJ_per_mol": {"the rest": -1, "the ligand": -19}}, "ceilings_on_the_rate": {"method": "A rough ceiling, as no path was searched: the equilibrium constant, times the rate at which the two products would rejoin if every collision of hard spheres 5 Å across did so, and at most kT/h. A barrier to rejoining, a change of spin or the need to line up makes the real rate lower, perhaps by powers of ten. It's the forward rate alone, in the high-pressure limit, so a small molecule at a reactor's pressure can be far slower, and a surface far faster. The rates aren't checked against measurements, and an error of 10 kJ/mol changes one 8-fold at 300 °C. The methods share their entropies, whose error can be tenfold too, and isn't in the spread.", "200 °C": {"log10_of_the_rate_per_s": {"PBE0-D3(BJ)": -10.6, "r²SCAN-D4": -9.9, "ωB97M(2)": -13.4, "CCSD(T)": -15.8}, "spread_across_methods_in_powers_of_ten": 5.9, "in_ωB97M-V": {"set_by": "the products' parting", "ΔH_kJ_per_mol": 285, "log10_of_the_prefactor_of_exp(−ΔH/RT)_per_s": 19.5}}, "300 °C": {"log10_of_the_rate_per_s": {"PBE0-D3(BJ)": -5.4, "r²SCAN-D4": -4.8, "ωB97M(2)": -7.7, "CCSD(T)": -9.7}, "spread_across_methods_in_powers_of_ten": 4.9, "in_ωB97M-V": {"set_by": "the products' parting", "ΔH_kJ_per_mol": 284, "log10_of_the_prefactor_of_exp(−ΔH/RT)_per_s": 19.4}}, "400 °C": {"log10_of_the_rate_per_s": {"PBE0-D3(BJ)": -1.7, "r²SCAN-D4": -1.2, "ωB97M(2)": -3.7, "CCSD(T)": -5.4}, "spread_across_methods_in_powers_of_ten": 4.1, "in_ωB97M-V": {"set_by": "the products' parting", "ΔH_kJ_per_mol": 284, "log10_of_the_prefactor_of_exp(−ΔH/RT)_per_s": 19.4}}}, "species": [{"species": "ZnCpCl", "name": "chloro(cyclopentadienyl)zinc", "formula": "C5H5ClZn", "spin": "singlet", "starts_relaxed": {"by the learned potential": 24, "by DFT, until clearly higher": 1}, "in_PBE0-D3(BJ)": {"bonds_to_the_centre": [{"ligand": "Cp", "count": 1, "binds": "by 5 of its 5 possible donor atoms", "distances_Å": {"Zn–C": [2.22, 2.221, 2.221, 2.221, 2.221]}, "sum_of_those_bonds'_orders": 0.45, "ligand's_intrinsic_charge_e": -0.85}, {"ligand": "Cl", "count": 1, "distances_Å": {"Zn–Cl": 2.098}, "bond_order": 0.57, "relaxed_force_constant_N_per_m": 244, "ligand's_intrinsic_charge_e": -0.65}], "angles_degrees": {"Cl–Zn–Cp": [180]}, "centre's_charge_e": {"intrinsic": 1.5, "Bader": 1.07}, "dipole_moment_D": 3.02, "highest_filled_level_eV": -7.2, "orbital_gap_eV": 6.37, "zero_point_energy_kJ_per_mol": 221.9, "entropy_at_298_K_J_per_mol_K": 346, "strongest_harmonic_infrared_bands_[cm⁻¹,km/mol]": [[450, 65], [817, 207], [1030, 43], [1148, 5], [1462, 2]], "atoms_Å": "Zn 0.000 0.000 0.000; C -0.228 -0.682 -2.101; C -0.999 0.497 -1.920; C -1.996 0.224 -0.946; C -1.842 -1.123 -0.526; C -0.749 -1.683 -1.239; H 0.603 -0.798 -2.779; H -0.856 1.434 -2.436; H -2.744 0.917 -0.593; H -2.451 -1.634 0.204; H -0.383 -2.694 -1.147; Cl 1.309 0.621 1.518"}}, {"species": "ZnCl", "name": "zinc monochloride", "formula": "ClZn", "spin": "doublet", "⟨S²⟩_in_ωB97M-V": 0.753, "starts_relaxed": {"by the learned potential": 8, "by DFT, until clearly higher": 1}, "in_PBE0-D3(BJ)": {"bonds_to_the_centre": [{"ligand": "Cl", "count": 1, "distances_Å": {"Zn–Cl": 2.141}, "bond_order": 0.5, "relaxed_force_constant_N_per_m": 191, "ligand's_intrinsic_charge_e": -0.76}], "centre's_charge_e": {"intrinsic": 0.76, "Bader": 0.58}, "centre's_intrinsic_spin_population": 0.76, "dipole_moment_D": 2.68, "highest_filled_level_eV": -6.67, "orbital_gap_eV": 3.07, "zero_point_energy_kJ_per_mol": 2.2, "entropy_at_298_K_J_per_mol_K": 244, "strongest_harmonic_infrared_bands_[cm⁻¹,km/mol]": [[376, 42]], "atoms_Å": "Zn 0.000 0.000 0.000; Cl 0.016 0.738 2.009"}}, {"species": "Cp", "name": "cyclopentadienyl radical", "formula": "C5H5", "smiles": "[CH]1C=CC=C1", "spin": "doublet", "⟨S²⟩_in_ωB97M-V": 0.767}], "notes_on_the_results": {"doubts": ["ωB97M-V's reaction energy is 35 kJ/mol below CCSD(T)'s 331 (both electronic), so the main value is unsure."]}, "run_times": ["search over shapes, conformers and spins, with the learned potential OrbMol-v2, 3 runs (2 to 12 atoms): 15 to 53 s each on 4 vCPUs (AMD EPYC).", "PBE0-D3(BJ) relaxations and vibrations, in the DFT code (12 atoms): 129 s on 8 vCPUs (AMD EPYC).", "single points in four functionals, with PBE0's charges and bond orders, in the DFT code (12 atoms): 108 s on 8 vCPUs (AMD EPYC).", "PBE0-D3(BJ) relaxations and vibrations, in the DFT code, 2 runs (2 to 10 atoms): 14 to 28 s each on 4 vCPUs (AMD EPYC).", "single points in four functionals, with PBE0's charges and bond orders, in the DFT code, 2 runs (2 to 10 atoms): 10 to 54 s each on 4 vCPUs (AMD EPYC).", "CCSD(T) in a triple-zeta basis, and MP2 in a quadruple-zeta one, in the DFT code (12 atoms): 171 s on 16 vCPUs (AMD EPYC).", "CCSD(T) in a triple-zeta basis, and MP2 in a quadruple-zeta one, in the DFT code (2 atoms): 9 s on 4 vCPUs (AMD EPYC).", "CCSD(T) in a triple-zeta basis, and MP2 in a quadruple-zeta one, in the DFT code (10 atoms): 66 s on 8 vCPUs (AMD EPYC).", "PBE0-D3(BJ) single points of the two unrelaxed fragments, in the DFT code (10 atoms): 12 s on 4 vCPUs (AMD EPYC)."]}